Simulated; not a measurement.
{"formula": "Bi3FeMo2O12", "space_group": "C2/c", "property": "the electronic and static permittivities, Born charges and optical vibrations at Γ", "method": {"name": "the dielectric response, starting from the crystal as relaxed in r²SCANh", "program": "our DFT code", "run_in": "r²SCAN, with HSE06's ε∞", "as_run": ["A magnet's response isn't set up here in r²SCANh, so the crystal was relaxed again in r²SCAN. Its cell is then 0.5% larger, and its gap on the k-mesh is 2.25 eV."], "in_general": "Perturbation theory gives the electronic permittivity and, except in most magnets, the Born charges. Where it can't take the ground state's functional, another stands in. Harmonic vibrations give the ions' part. Against measurements, r²SCAN's electronic permittivity was typically 5% off (HSE06's 2%), at worst 31% high or 66% low, and the top frequency 3%. Across 120 crystals, r²SCAN's static permittivity was typically 4% off below 20, and 21% above. Our DFT code gives the electrons' response and force constants. A repeat uses VASP. Our own scripts take slopes where runs give only forces or Berry phases, impose symmetry and sum rules, find the modes, and apply Gonze and Lee's formulas.", "caveats": ["Our DFT code calculated the vibrations at Γ and the Born charges in r²SCAN, from the forces and the Berry phases with atoms moved, for the relaxed crystal, in its magnetic order and averaged over that order's domains. Perturbation theory here doesn't take that functional with spin, so the electronic permittivity is HSE06's, on the same structure. In our tests HSE06's electronic permittivity was 5% below the measured one in MnO, and 7 to 25% below PBEsol+U's in four oxides."]}, "notes": ["A magnet's response isn't set up here in r²SCANh, so the crystal was relaxed again in r²SCAN. Its cell is then 0.5% larger, and its gap on the k-mesh is 2.25 eV.", "Our DFT code calculated the vibrations at Γ and the Born charges in r²SCAN, from the forces and the Berry phases with atoms moved, for the relaxed crystal, in its magnetic order and averaged over that order's domains. Perturbation theory here doesn't take that functional with spin, so the electronic permittivity is HSE06's, on the same structure. In our tests HSE06's electronic permittivity was 5% below the measured one in MnO, and 7 to 25% below PBEsol+U's in four oxides."], "structure": {"cell": {"a": 16.908, "b": 11.644, "c": 5.268, "beta": 107.38}, "sites": [["Bi", "4e", 0, 0.1546, 0.25], ["Bi", "8f", 0.151, 0.3876, 0.4058], ["Fe", "4e", 0, 0.62, 0.25], ["Mo", "8f", 0.1687, 0.1279, 0.9254], ["O", "8f", 0.0492, 0.2961, 0.5262], ["O", "8f", 0.0874, 0.458, 0.0035], ["O", "8f", 0.0924, 0.047, 0.6992], ["O", "8f", 0.1154, 0.2091, 0.1189], ["O", "8f", 0.2166, 0.2125, 0.7404], ["O", "8f", 0.2467, 0.0422, 0.1417]], "relaxed_in": "r²SCANh", "starting_structure": "a calculated one from the Materials Project"}, "values": {"electronic_permittivity": "5.1 (in HSE06, on the structure from r²SCAN)", "static_permittivity": 26.7, "refractive_index": "2.258 (in HSE06, on the structure from r²SCAN)", "birefringence": "0.096 (in HSE06, on the structure from r²SCAN)", "lowest_optical_vibration_at_Γ_in_cm⁻¹": "48 (in r²SCAN)", "highest_vibration_at_Γ_without_the_longitudinal_shift_in_cm⁻¹": "898 (in r²SCAN)", "highest_vibration_at_Γ_with_the_longitudinal_shift_in_cm⁻¹": 908}, "notes_on_the_results": {"notes": ["Electronic permittivity ε∞, with the ions held: 4.83 along b, and from 5.21 to 5.26 in the plane of a and c, with a mean of 5.10. Well below the gap and above the vibrations, the mean gives a refractive index of 2.258, and the birefringence is 0.096.", "Born charges in e, as means over directions, with their range over an element's sites: Bi +4.99 to +5.13, Fe +3.41, Mo +5.31, O −2.72 to −2.08.", "Static permittivity, with the ions free and the cell held: 26.6 along b, and from 24.4 to 29.0 in the plane of a and c, with a mean of 26.7. Of the 21.6 that the ions add to the mean, 4.02 comes from the vibration at 75 cm⁻¹ (kinetic energy 42% Bi, 29% Mo and 28% O), 3.94 from that at 78 cm⁻¹ (43% Mo, 37% O and 19% Bi) and 2.98 from that at 113 cm⁻¹ (42% O, 33% Bi and 26% Mo). The lowest vibration that adds 0.1 or more is at 65 cm⁻¹ (75% Bi, 13% Mo and 10% O), and adds 0.48. The polar vibrations' mean frequency, weighted by what each adds and taken over inverse squares, is 100 cm⁻¹.", "Optical vibrations at Γ, without the longitudinal shift, run from 48 to 898 cm⁻¹, and number 105. The lowest one's kinetic energy is 89% Bi, and the highest one's 97% O. With the field that a long polar wave brings, the highest frequency in any direction is 908 cm⁻¹, and that vibration's kinetic energy is 91% O.", "For comparison, the crystal was relaxed again and calculated wholly in PBEsol, with a U of 3.5 eV on Fe and 4.38 eV on Mo. Its volume there is 1.5% smaller. That gives a mean electronic permittivity of 6.23 and a static one of 26.6, with the lowest vibration at 50 cm⁻¹."]}, "run_times": {"this_calculation": ["Our DFT code, r²SCAN single point, 2 runs (72 atoms, spin-polarised): 43 s (18 k-points) and 85 s (48 k-points) on 16 vCPUs (AMD EPYC).", "Our DFT code, r²SCAN relaxation (72 atoms, 18 k-points, spin-polarised, 8 steps): 1.7 min on 16 vCPUs (AMD EPYC).", "Our DFT code, r²SCAN single point with band energies, 3 runs (72 atoms, 48 k-points, spin-polarised): from 2.4 min to 4.1 min (both of those: bands at 45 k-points) on 16 vCPUs (AMD EPYC), summing to 9.6 min.", "Our DFT code, r²SCAN finite-difference Γ-point phonons with their ground state (72 atoms, 3×3×3 k-mesh, spin-polarised): 20 h on 16 vCPUs (Intel Xeon).", "Our DFT code, r²SCAN single point with Berry-phase polarisation, 109 runs (72 atoms, 3×3×3 k-mesh, spin-polarised): 9.6 to 49 min each on 16 vCPUs, summing to 34 h.", "Our DFT code, HSE06 single point (72 atoms, 8 k-points, spin-polarised): 5.5 min on 16 vCPUs (AMD EPYC).", "Our DFT code, HSE06 DFPT permittivity and Born charges with their ground state (72 atoms, 8 k-points, spin-polarised): 4.2 h on 32 vCPUs (AMD EPYC).", "Our DFT code, PBEsol+U single point, 2 runs (72 atoms, spin-polarised): 36 s (18 k-points) and 69 s (48 k-points) on 16 vCPUs (AMD EPYC).", "Our DFT code, PBEsol+U relaxation (72 atoms, 18 k-points, spin-polarised, 8 steps): 78 s on 16 vCPUs (AMD EPYC).", "Our DFT code, PBEsol+U single point with band energies, 3 runs (72 atoms, 48 k-points, spin-polarised): from 1.8 min (bands at 23 k-points) to 3.2 min (bands at 45 k-points) on 16 vCPUs, summing to 7.0 min.", "Our DFT code, PBEsol+U DFPT Γ-point phonons, permittivity and Born charges with their ground state (72 atoms, 3×3×3 k-mesh, 4×4×4 k-mesh for the field's response in a reduced basis, spin-polarised): 9.7 h on 32 vCPUs (AMD EPYC).", "Together these used 1303 vCPU-hours."]}}